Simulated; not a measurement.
{"guest": "Zr", "face": "W(110)", "about": "Zr in place of W, from the face inwards. That bears on whether it gathers at the face of a growing film of W, or is buried in it.", "method": "Plane-wave PAW DFT in VASP 6.6.1, with its usual datasets at 450 eV. rev-vdW-DF2 made the structures, from the proposals of the learned potential PET-MAD. RPBE, BEEF-vdW and r²SCAN+rVV10 are single points on those, with all lengths scaled to each one's own lattice. The face is an ideal one, in a small cell with no other defect, and energies are electronic unless they say otherwise. The slab is W48, 11.1 Å thick with its lowest 16 atoms held, in a cell of 0.57 nm² by 24.7 Å. Its k-mesh is 3×3 for structures and 5×5 for energies, which are extrapolated from a Gaussian smearing of 0.2 eV, and have a dipole correction. The slab's runs have no spin, and each state was tested for a magnet from one start in rev-vdW-DF2. Against rev-vdW-DF2's, lengths are +0.8% in RPBE, +0.5% in BEEF-vdW, -0.1% in r²SCAN+rVV10. The guest is counted from solid Zr, and the atom that it replaces from solid W.", "search": "One W atom was replaced in each of 3 of its planes. At each site, PET-MAD relaxed 32 starts up to 1.5 Å off the site, and DFT the lowest one or two that stayed within 2.4 Å of it and left the other atoms on theirs. Any structure in which whole planes of the film had slid was set aside, even if lower, since these values are for the unfaulted film. The guest may be lower between the atoms, on top of the face, or where a neighbour has filled the site, none of which is sought here, and nor is any barrier.", "known_errors": ["Our check against measurements, mostly quoted ones, had only lone atoms in pure metals, with no halogen and only two on a lattice site. It added the interstitials' zero-point energies. For the deepest H's energy against the enthalpy of solution in the bulk, in 14 cases (H), rev-vdW-DF2 was off by a mean 0.11 eV (24% of their mean size), and by 21% in the changes between them, which met our mark. The first figure is 42% in RPBE, 52% in BEEF-vdW and 23% in r²SCAN+rVV10. For the face's state against the deepest, beside the enthalpy of segregation, in 15 cases (C, S, Si and H), rev-vdW-DF2 was off by a mean 0.29 eV (23% of their mean size), and by 56% in the changes between them, which missed our mark. The first figure is 25% in RPBE, 25% in BEEF-vdW and 30% in r²SCAN+rVV10. Those on a lattice site were off by 0.70 eV (50%) and 0.75 eV (79%), against measurements that we had marked beforehand as weak.", "In random samples, the differences between a case's states and tops moved by a mean 0.01 eV (1% of their mean size) and at most 0.10 eV, in 174 cases, with two more k-points each way in rev-vdW-DF2. Lone atoms' formation energies then moved by a mean 0.01 eV (1% of their mean size) and at most 0.14 eV, in 171 cases. The Bader charges' grid wasn't tested.", "Our DFT code, a second code with its own datasets, differed on the energies between states and tops by a mean 0.02 eV (1% of their mean size) and at most 0.14 eV, in 122 cases, and in r²SCAN+rVV10 by a mean 0.02 eV (1% of their mean size) and at most 0.15 eV, in 122 cases. It didn't repeat the formation energies.", "On lattice sites, a larger slab moved those differences in rev-vdW-DF2 by a mean 0.11 eV (13% of their mean size) and at most 0.53 eV, in 18 cases, and the formation energies by a mean 0.09 eV (5% of their mean size) and at most 0.59 eV, in 20 cases.", "Between the atoms, a larger slab moved those differences in rev-vdW-DF2 by a mean 0.08 eV (4% of their mean size) and at most 0.37 eV, in 9 cases, and the formation energies by a mean 0.05 eV (4% of their mean size) and at most 0.20 eV, in 9 cases.", "With three times the starts, on the same potential, 1 of 119 states and 1 of 15 tops were new or over 0.05 eV lower."], "sites": [{"site_under_the_outermost_atoms_Å": 0.0, "the_guest_lies": "in the site", "formation_energy_eV": {"rev-vdW-DF2": -1.24, "RPBE": -1.12, "BEEF-vdW": -1.16, "r²SCAN+rVV10": -1.26, "range": "0.14 eV, 12% of their mean size", "signs": "agree"}, "energy_over_that_at_4.4_Å_eV": {"rev-vdW-DF2": -1.16, "RPBE": -1.13, "BEEF-vdW": -1.15, "r²SCAN+rVV10": -1.3, "range": "0.17 eV, 14% of their mean size", "signs": "agree"}, "in_rev-vdW-DF2": {"move_off_the_site_Å": 0.35, "height_over_the_clean_face's_outermost_atoms_Å": 0.35, "nearest_neighbours_Å": {"W": [2.84, 2.84, 2.84, 2.84, 2.98, 2.98, 3.18, 3.18, 3.35, 3.35]}, "bader_charge_e": 1.05, "largest_move_of_a_film_atom_Å": 0.08, "it_and_its_neighbours_Å": "Zr 0.00 0.00 0.35; W 0.00 -2.82 -0.01; W -2.66 -0.94 -0.01; W 2.66 0.94 -0.01; W 0.00 2.82 -0.01; W -1.30 0.92 -2.17; W 1.30 -0.92 -2.17; W -2.58 1.83 -0.02; W 2.58 -1.82 -0.02; W -1.28 -1.82 -2.15; W 1.28 1.82 -2.15"}}, {"site_under_the_outermost_atoms_Å": 2.2, "the_guest_lies": "in the site", "formation_energy_eV": {"rev-vdW-DF2": -0.05, "RPBE": 0.06, "BEEF-vdW": 0.03, "r²SCAN+rVV10": 0.1, "range": "0.15 eV, of values near zero", "signs": "differ"}, "energy_over_that_at_4.4_Å_eV": {"rev-vdW-DF2": 0.03, "RPBE": 0.06, "BEEF-vdW": 0.04, "r²SCAN+rVV10": 0.07, "range": "0.04 eV, of values near zero", "signs": "too near zero to tell"}, "in_rev-vdW-DF2": {"move_off_the_site_Å": 0.01, "height_over_the_clean_face's_outermost_atoms_Å": -2.16, "nearest_neighbours_Å": {"W": [2.76, 2.76, 2.78, 2.78, 2.78, 2.78, 2.79, 2.79, 3.14, 3.14, 3.19, 3.19, 3.2, 3.2]}, "bader_charge_e": 1.1, "largest_move_of_a_film_atom_Å": 0.09, "it_and_its_neighbours_Å": "Zr 0.00 0.00 -2.16; W 1.34 -0.95 0.07; W -1.34 0.95 0.07; W -2.62 -0.93 -2.15; W -0.01 -2.78 -2.15; W 0.01 2.78 -2.15; W 2.62 0.93 -2.15; W -1.31 0.93 -4.44; W 1.31 -0.93 -4.44; W 1.30 1.84 0.03; W -1.30 -1.84 0.03; W -2.60 1.84 -2.14; W 2.60 -1.84 -2.14; W -1.30 -1.84 -4.42; W 1.30 1.84 -4.42"}}, {"site_under_the_outermost_atoms_Å": 4.4, "the_guest_lies": "in the site", "formation_energy_eV": {"rev-vdW-DF2": -0.08, "RPBE": 0.01, "BEEF-vdW": -0.01, "r²SCAN+rVV10": 0.04, "range": "0.12 eV, of values near zero", "signs": "differ"}, "in_rev-vdW-DF2": {"move_off_the_site_Å": 0.02, "height_over_the_clean_face's_outermost_atoms_Å": -4.4, "nearest_neighbours_Å": {"W": [2.78, 2.78, 2.78, 2.78, 2.79, 2.79, 2.8, 2.8, 3.18, 3.18, 3.19, 3.19, 3.2, 3.2]}, "bader_charge_e": 1.12, "largest_move_of_a_film_atom_Å": 0.06, "it_and_its_neighbours_Å": "Zr 0.00 0.00 -4.40; W -2.62 -0.93 -4.40; W -0.01 -2.78 -4.40; W 0.01 2.78 -4.40; W 2.62 0.93 -4.40; W -1.31 0.93 -6.68; W 1.32 -0.93 -6.68; W -1.31 0.93 -2.11; W 1.31 -0.93 -2.11; W -1.30 -1.83 -6.65; W 1.30 1.84 -6.65; W -2.60 1.84 -4.40; W 2.60 -1.84 -4.40; W 1.30 1.84 -2.13; W -1.30 -1.84 -2.13"}}], "run_times": ["rev-vdW-DF2 single points on a crystal at several volumes in VASP, 2 runs (1 to 2 atoms): 289 to 403 s each on 16 vCPUs (AMD EPYC, Intel Xeon).", "RPBE single points on a crystal at several volumes in VASP, 2 runs (1 to 2 atoms): 21 to 52 s each on 16 vCPUs (AMD EPYC, Intel Xeon).", "BEEF-vdW single points on a crystal at several volumes in VASP, 2 runs (1 to 2 atoms): 228 to 356 s each on 16 vCPUs (Intel Xeon).", "r²SCAN+rVV10 single points on a crystal at several volumes in VASP, 2 runs (1 to 2 atoms): 94 to 272 s each on 16 vCPUs (AMD EPYC).", "a search with the learned potential PET-MAD, 4 runs (48 atoms): 36 to 54 s each on 16 vCPUs (AMD EPYC).", "rev-vdW-DF2 relaxation of a slab in VASP, with the learned potential PET-MAD choosing the steps, 5 runs (48 atoms): 717 to 3,184 s each on 16 vCPUs (AMD EPYC, Intel Xeon).", "rev-vdW-DF2 single point on a slab in VASP, with Bader's charges by critic2, 4 runs (48 atoms): 610 to 4,574 s each on 16 vCPUs (AMD EPYC, Intel Xeon).", "RPBE, BEEF-vdW and r²SCAN+rVV10 single points on a slab in VASP, 4 runs (48 atoms): 2,260 to 6,785 s each on 16 vCPUs (AMD EPYC).", "rev-vdW-DF2 test for spin in VASP, 4 runs (48 atoms): 1,117 to 3,472 s each on 16 vCPUs (AMD EPYC)."]}